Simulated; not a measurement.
{"formula": "Na2CaMgF6", "space_group": "P2_1/c", "property": "spin–orbit splittings at the band edges", "method": {"name": "r²SCAN with spin–orbit coupling", "program": "dft", "known_error": "In our tests on 11 semiconductors with no atom heavier than tellurium, r²SCAN's split-off energies were typically 5% under the measured ones (in Carrier and Wei, arXiv:cond-mat/0403409), while its gaps are usually too narrow, and its spin splittings have had only one test against measurement (Sakano et al., arXiv:1205.3005)."}, "notes": ["The bands, and so the gap, were made self-consistent with spin–orbit coupling, with no atom moved.", "The crystal has an inversion, which with time reversal keeps every level twofold, so no band's spins are split.", "Coordinates of k are in the reciprocal axes of the conventional cell.", "The remaining notes are on the crystal's structure and ground state.", "The gap of a halide in r²SCAN is typically 25 to 35% too narrow, by our tests."], "structure": {"cell": {"a": 5.5, "b": 5.749, "c": 9.651, "beta": 124.35}, "sites": [["Na", "4e", 0.2654, 0.0584, 0.7475], ["Ca", "2a", 0, 0, 0], ["Mg", "2d", 0.5, 0, 0.5], ["F", "4e", 0.1449, 0.0574, 0.2669], ["F", "4e", 0.2668, 0.6806, 0.0594], ["F", "4e", 0.3963, 0.2109, 0.0704]], "relaxed_in": "r²SCAN", "starting_structure": "a calculated one from the Alexandria database"}, "values": {"r²SCAN_gap_without_the_coupling_eV": 7.73, "r²SCAN_gap_with_the_coupling_eV": 7.72, "valence_top_at": "zone-boundary point k = (0.5, 0, 0)", "conduction_bottom_at": "Γ", "valence_spin_splitting_meV": 0, "valence_spin_splitting_coefficient_α_eV_Å": 0, "conduction_spin_splitting_meV": 0, "conduction_spin_splitting_coefficient_α_eV_Å": 0}, "ground_state": {"method": "r²SCAN", "program": "dft", "energy_above_hull_meV_per_atom": 41, "magnetic_order": "none"}, "notes_on_the_results": {"notes": ["Without the coupling, neither edge is a threefold level that lies clear of the other bands, so no split-off energy is given."]}, "run_times": {"this_property": ["r²SCAN+SOC single point with band energies (20 atoms, 36 k-points, with a search for the band edges over many further k-points): 23 s on 16 vCPUs (Intel Xeon)."]}}